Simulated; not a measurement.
{"formula": "Sr8IrGa2", "space_group": "C2/m", "property": "Mössbauer parameters", "of": {"nucleus": "193Ir"}, "method": {"name": "r²SCAN", "program": "dft", "known_error": "These runs use's own PAW data, which differ from the ground state's."}, "notes": ["Spin–orbit coupling is left out, which can move the gradients at and beside Ir. In our tests it moved some heavy elements' by next to nothing, and Bi's in Bi₂Se₃ by over half."], "structure": {"cell": {"a": 19.716, "b": 5.592, "c": 7.527, "beta": 106.47}, "sites": [["Sr", "4i", 0.0913, 0, 0.4104], ["Sr", "4i", 0.1542, 0, 0.9553], ["Sr", "4i", 0.2867, 0, 0.6921], ["Sr", "4i", 0.4685, 0, 0.1935], ["Ir", "2a", 0, 0, 0], ["Ga", "4i", 0.3141, 0, 0.2842]], "relaxed_in": "r²SCAN", "starting_structure": "a calculated one from the Alexandria database"}, "values": {"sites": {"Ir": {"isomer_shift_mm_per_s": 1.71, "quadrupole_splitting_mm_per_s": -0.91, "Vzz_1e21_V_per_m2": -5.68, "asymmetry": 0.46, "Vzz_axis": "along b"}}}, "ground_state": {"method": "r²SCAN", "program": "dft", "energy_above_hull_meV_per_atom": 99, "magnetic_order": "none"}, "notes_on_the_results": {"notes": ["The parameters are for atoms at rest. Velocities are for the γ ray of 73 keV. The splitting has the sign of eQVzz, for the ground level's tabulated quadrupole moment Q of +751 mb (Stone, IAEA, INDC(NDS)-0833, 2021).", "By Löwdin's projections in the DFT code, Ir's d orbitals hold 8.30 electrons, and dxy + dx²−y² − (dxz + dyz)/2 − dz² is −0.01, with z along the axis of Vzz. These counts move charge from anions to cations, so they compare only between sites with like neighbours, and to about 0.03 electron. A positive imbalance makes Vzz more positive, but uneven p orbitals, which aren't counted, often outweigh it.", "The isomer shift is against Ir metal, from the density at the nucleus by a straight line that is fitted to the measured shifts of 7 sites. So few sites make the known error itself unsure, and five of them are complex ions, which we calculated in salts of our own choice."]}, "run_times": {"this_property": ["r²SCAN single point with electric field gradients (11 atoms, 540 k-points): 2.7 min on 4 vCPUs (Intel Xeon).", "r²SCAN single point with electric field gradients on a coarser k-mesh as a check (11 atoms, 243 k-points): 40 s on 4 vCPUs (Intel Xeon).", "r²SCAN single point (11 atoms, 243 k-points): 19 s on 16 vCPUs (AMD EPYC).", "Together these used 19 vCPU-minutes."]}}